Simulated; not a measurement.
{"formula": "Na2BaTi2Si4O14", "space_group": "Ima2", "property": "phonon spectrum", "method": {"name": "harmonic phonons by finite displacements in r²SCAN", "program": "Our DFT code for the forces and phonopy 4.13 for the interpolation, with our own scripts for the force constants and sums", "known_error": "In our tests of r²SCAN, 11 of 136 crystals with a measured structure had an imaginary mode, and in 7 crystals whose lowest mode was at 20i to 73i cm⁻¹, VASP's lay within 9 cm⁻¹ of it."}, "notes": ["The force constants are from frozen waves at 5 distinct wavevectors, on a superlattice that is at least 16 Å across.", "The LO–TO splitting is from Born charges and ε∞ found by perturbation theory in our DFT code with r²SCAN.", "The optical frequencies at Γ are without the shift of the longitudinal modes.", "The zone's boundary is listed only where a wave doubles the cell.", "The dispersion's lines are in the reciprocal axes of the conventional cell, and run from Γ up to the wave that doubles the primitive cell. A point with * is interpolated, which is least sure for the lowest branches, and can make a real mode imaginary. At ζ = 0 the longitudinal modes have their shift for that direction. Only the lowest and the highest modes are listed, and … stands for the rest.", "A negative frequency is an imaginary one.", "Wavevectors q are in the reciprocal axes of the conventional cell. After ≡ comes the shortest equivalent one.", "The remaining notes are on the crystal's structure and ground state.", "In a wide-gap oxide of Ti, V, Nb, Ta, Mo or W, the gap in r²SCAN is typically 0 to 15% below the measured edge of absorption, by our tests."], "caution": "Some of these results are doubtful; see the notes after them.", "structure": {"cell": {"a": 10.413, "b": 13.918, "c": 8.1}, "sites": [["Na", "4a", 0, 0, 0], ["Na", "4b", 0.25, 0.1509, 0.0064], ["Ba", "4b", 0.25, 0.7489, 0.5015], ["Ti", "4b", 0.25, 0.5316, 0.7725], ["Ti", "4b", 0.25, 0.5333, 0.2747], ["Si", "8c", 0.0297, 0.1445, 0.2962], ["Si", "8c", 0.0298, 0.1452, 0.6925], ["O", "4b", 0.25, 0.5343, 0.9838], ["O", "4b", 0.25, 0.5474, 0.4856], ["O", "8c", 0.0367, 0.1409, 0.4943], ["O", "8c", 0.0892, 0.2492, 0.2422], ["O", "8c", 0.1173, 0.0659, 0.7809], ["O", "8c", 0.1192, 0.0647, 0.2121], ["O", "8c", 0.1188, 0.6387, 0.7383], ["O", "8c", 0.1191, 0.6405, 0.2478]], "relaxed_in": "r²SCAN", "starting_structure": "a calculated one from the Materials Project"}, "values": {"has_imaginary_modes": true, "most_imaginary_frequency_cm-1": -81, "most_imaginary_at": "q = (0, 0, 1) ≡ (0, 1, 0)", "highest_frequency_cm-1": 1235, "optical_frequencies_at_gamma_cm-1": [-80, -75, 72, 73, 77, 79, 82, 90, 92, 98, 102, 105, 107, 112, 113, 113, 116, 120, 125, 126, 129, 146, 148, 149, 161, 161, 163, 167, 167, 186, 193, 202, 208, 211, 215, 216, 217, 225, 230, 235, 244, 244, 246, 254, 260, 265, 267, 269, 276, 279, 290, 298, 301, 302, 302, 304, 306, 313, 321, 322, 325, 327, 331, 332, 334, 352, 359, 359, 366, 366, 369, 376, 378, 392, 393, 399, 401, 409, 412, 414, 416, 432, 435, 445, 458, 465, 474, 478, 488, 495, 502, 504, 505, 523, 532, 546, 558, 565, 598, 630, 657, 684, 691, 702, 704, 719, 720, 750, 775, 860, 861, 887, 908, 917, 936, 938, 948, 948, 956, 966, 979, 981, 999, 1000, 1004, 1015, 1048, 1054, 1059, 1059, 1092, 1166, 1183, 1187, 1190], "highest_longitudinal_frequency_at_gamma_cm-1": 1235, "frequencies_at_zone_boundary_cm-1": {"q = (0, 0, 1) ≡ (0, 1, 0)": [-81, -56, 47, 63, 67, 69, 77, 79, 79, 85, 85, 86, 96, 99, 100, 109, 111, 115, 115, 121, 121, 129, 134, 142, 145, 146, 148, 160, 162, 165, 172, 176, 180, 186, 191, 198, 201, 209, 217, 224, 229, 233, 235, 240, 246, 252, 264, 265, 270, 270, 273, 276, 282, 285, 285, 292, 298, 300, 300, 308, 313, 319, 320, 329, 331, 332, 341, 352, 355, 357, 357, 359, 364, 365, 369, 378, 393, 396, 403, 406, 414, 417, 422, 435, 437, 438, 443, 445, 454, 472, 476, 498, 500, 506, 508, 528, 536, 543, 554, 558, 571, 574, 659, 668, 670, 691, 698, 712, 720, 724, 759, 769, 857, 873, 880, 907, 910, 920, 944, 954, 960, 961, 963, 976, 999, 1002, 1013, 1016, 1024, 1042, 1046, 1054, 1091, 1136, 1170, 1172, 1182, 1201], "q = (1/2, 1/2, 0)": [-76, -71, 57, 61, 67, 75, 80, 86, 86, 90, 94, 95, 99, 100, 101, 104, 106, 112, 116, 119, 123, 125, 126, 134, 143, 153, 154, 154, 158, 161, 170, 175, 192, 193, 201, 204, 208, 212, 218, 221, 226, 230, 231, 232, 242, 246, 251, 256, 264, 264, 276, 280, 287, 289, 293, 297, 297, 300, 302, 309, 313, 316, 319, 322, 336, 337, 339, 341, 355, 355, 360, 361, 372, 374, 374, 384, 392, 397, 399, 406, 414, 417, 425, 430, 434, 439, 443, 453, 457, 480, 484, 491, 496, 497, 504, 521, 522, 538, 557, 562, 570, 587, 654, 655, 677, 693, 699, 705, 719, 722, 756, 771, 860, 863, 887, 914, 915, 926, 936, 944, 965, 968, 970, 979, 1000, 1001, 1006, 1018, 1031, 1038, 1055, 1060, 1083, 1126, 1171, 1173, 1189, 1194], "q = (1/2, 0, 1/2)": [-27, -27, 46, 46, 67, 67, 79, 79, 84, 84, 88, 88, 101, 101, 105, 105, 111, 111, 119, 119, 126, 126, 137, 137, 146, 146, 155, 155, 160, 160, 170, 170, 179, 179, 182, 182, 195, 195, 214, 214, 225, 225, 244, 244, 249, 249, 254, 254, 266, 266, 274, 274, 276, 276, 290, 290, 301, 301, 308, 308, 321, 321, 334, 334, 338, 338, 350, 350, 360, 360, 366, 366, 369, 369, 377, 377, 381, 381, 385, 385, 406, 406, 411, 411, 427, 427, 451, 451, 468, 468, 482, 482, 499, 499, 530, 530, 556, 556, 564, 564, 581, 581, 648, 648, 663, 663, 725, 725, 739, 739, 809, 809, 825, 825, 899, 899, 923, 923, 944, 944, 964, 964, 967, 967, 988, 988, 1027, 1027, 1044, 1044, 1054, 1054, 1071, 1071, 1182, 1182, 1205, 1205], "q = (0, 1/2, 1/2)": [15, 19, 30, 34, 60, 69, 70, 78, 82, 84, 86, 91, 94, 97, 102, 104, 111, 111, 116, 116, 120, 123, 126, 140, 142, 144, 149, 153, 154, 160, 165, 169, 170, 188, 189, 199, 208, 208, 215, 217, 219, 226, 234, 238, 247, 252, 256, 259, 262, 264, 272, 274, 278, 283, 291, 294, 300, 305, 309, 309, 320, 324, 328, 332, 334, 341, 342, 346, 347, 347, 358, 364, 372, 373, 377, 380, 382, 385, 389, 396, 397, 405, 415, 418, 430, 441, 447, 460, 471, 474, 475, 479, 491, 499, 512, 549, 555, 555, 558, 565, 573, 583, 644, 657, 663, 666, 724, 727, 737, 741, 801, 815, 822, 845, 893, 898, 927, 930, 931, 955, 960, 962, 967, 967, 983, 985, 1011, 1027, 1035, 1042, 1042, 1056, 1075, 1094, 1177, 1184, 1189, 1226]}, "dispersion_cm-1": {"(ζ, 0, 0)": {"ζ = 0": [-80, -75, 0, 0, 0, 72, 73, 79, 82, 90, 90, 92, 100, 102, 105, 107, 113, 113, "…", 1103, 1166, 1183, 1187, 1190], "ζ = 5/12*": [-81, -69, 46, 48, 68, 71, 75, 84, 85, 90, 95, 96, 98, 103, 105, "…", 1117, 1168, 1179, 1186, 1194], "ζ = 1/2*": [-81, -67, 53, 54, 70, 71, 78, 84, 85, 89, 94, 97, 100, 104, 105, "…", 1121, 1168, 1178, 1185, 1195], "ζ = 1": [-81, -56, 47, 63, 67, 69, 77, 79, 79, 85, 85, 86, 96, 99, 100, "…", 1136, 1170, 1172, 1182, 1201]}, "(0, ζ, 0)": {"ζ = 0": [-80, -75, 0, 0, 0, 72, 73, 77, 79, 85, 90, 92, 98, 105, 107, 110, 112, "…", 1142, 1166, 1183, 1187, 1190], "ζ = 1/2*": [-77, -68, 41, 48, 57, 74, 77, 82, 82, 87, 90, 91, 93, 95, 102, "…", 1139, 1169, 1175, 1185, 1198], "ζ = 1": [-81, -56, 47, 63, 67, 69, 77, 79, 79, 85, 85, 86, 96, 99, 100, "…", 1136, 1170, 1172, 1182, 1201]}, "(0, 0, ζ)": {"ζ = 0": [-80, -75, 0, 0, 0, 72, 73, 77, 79, 82, 90, 96, 98, 102, 105, 112, 112, "…", 1092, 1166, 1187, 1190, 1235], "ζ = 1/2*": [-51, -20, 40, 48, 53, 64, 77, 80, 83, 85, 86, 93, 94, 95, 104, "…", 1098, 1177, 1185, 1189, 1225], "ζ = 1": [-81, -56, 47, 63, 67, 69, 77, 79, 79, 85, 85, 86, 96, 99, 100, "…", 1136, 1170, 1172, 1182, 1201]}}, "density_of_states": {"bin_width_cm-1": 100, "percent_of_modes": [8, 16, 15, 16, 11, 6, 3, 4, 3, 8, 6, 3, 1], "percent_imaginary": 1.4}, "mean_frequency_cm-1": null, "zero_point_energy_meV_per_atom": null, "vibrational_entropy_J_per_K_mol_atoms": null, "isochoric_heat_capacity_J_per_K_mol_atoms": null}, "ground_state": {"method": "r²SCAN", "program": "our DFT code", "energy_above_hull_meV_per_atom": 15, "magnetic_order": "none"}, "notes_on_the_results": {"notes": ["There are imaginary modes at 4 of the 5 wavevectors that were calculated. The lowest calculated mode is 81i cm⁻¹ at the zone-boundary point q = (0, 0, 1) ≡ (0, 1, 0). It has 93% of its kinetic energy on O. O moves furthest. So the crystal would distort at 0 K, unless zero-point motion prevents it. Heat can make such a structure stable, which harmonic phonons can't show.", "The sums over the modes don't count as values, since they need every mode to be real. With every imaginary mode, which is 1.4% of all, taken as a real one of the same size, the sums over the zone give a mean frequency of 447 cm⁻¹, a zero-point energy of 83.1 meV per atom, and at 298 K an entropy of 18.4 and a heat capacity of 17.1 J/(K·mol of atoms). The lowest gap in the spectrum runs from 598 to 630 cm⁻¹."]}, "run_times": {"this_property": ["Our DFT code, r²SCAN single point, 329 runs: from 21 s (46 atoms, 32 k-points) to 2.4 min (92 atoms, 16 k-points) on 16 vCPUs (Intel Xeon), summing to 5.1 h.", "Our DFT code, r²SCAN DFPT permittivity and Born charges with their ground state (46 atoms, 3×3×3 k-mesh, further k-points of its own for the field's response): 54 s on 16 vCPUs (Intel Xeon).", "phonopy, phonon spectrum and thermal properties from given force constants (46 atoms): 54 s on 4 vCPUs (Intel Xeon).", "phonopy, phonon density of states from given force constants (46 atoms): 14 s on 4 vCPUs (Intel Xeon).", "phonopy, phonon dispersion from given force constants (46 atoms): 3 s on 4 vCPUs (Intel Xeon).", "Together these used 81 vCPU-hours."]}}